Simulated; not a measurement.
{"material": "amorphous As₃₂Te₄₂Se₂₆", "nominal_atomic_percent": {"As": 32.0, "Se": 26.0, "Te": 42.0}, "how_its_cells_were_made": "A learned potential (a NEP) cooled 6 melts of about 100 atoms (starting temperature 1200 K) at 0.7 K/ps, under 0.3 GPa, and another, PET-MAD, annealed them. VASP, in r²SCAN+rVV10 without spin, then relaxed each glass's atoms and volume at 0 K. The melts were cooled under a load, which was chosen to bring six trial glasses near their measured densities. So fast a quench leaves more disorder than a real glass has, and the composition may really crystallise or unmix.", "cell": "Number 3 of 5. One cell's values scatter about the glass's.", "atoms_in_the_cell": {"As": 32, "Se": 26, "Te": 42}, "structure": {"method": "A learned potential's quench, last relaxed in r²SCAN+rVV10 by our DFT code.", "cubic_cell_side_angstrom": 14.715, "positions_angstrom": {"As": [[5.52, 13.73, 6.37], [1.03, 6.41, 0.52], [13.37, 13.7, 11.44], [2.31, 1.42, 6.8], [10.14, 13.86, 10.56], [12.67, 9.87, 6.86], [9.56, 2.92, 11.55], [1.61, 9.04, 12.86], [7.05, 12.44, 14.56], [1.59, 5.05, 10.24], [8.21, 1.23, 12.73], [8.17, 11.09, 1.58], [11.51, 3.25, 13.12], [4.85, 12.24, 1.01], [10.71, 0.43, 5.94], [4.6, 0.74, 12.04], [9.87, 2.79, 5.6], [10.05, 3.91, 7.84], [6.61, 7.8, 2.74], [3.11, 10.54, 14.51], [13.73, 13.14, 4.83], [2.87, 6.46, 6.94], [2.22, 10.37, 3.54], [3.71, 4.02, 11.1], [2.55, 3.1, 14.24], [7.18, 5.07, 10.19], [1.48, 2.01, 3.2], [7.09, 4.36, 2.95], [0.99, 10.63, 11.08], [10.16, 5.95, 0.57], [8.9, 7.74, 8.39], [10.56, 9.56, 13.98]], "Se": [[1.92, 12.55, 2.63], [8.48, 5.68, 7.17], [10.54, 1.45, 9.89], [0.31, 9.0, 9.44], [2.5, 0.31, 4.71], [8.37, 6.36, 3.53], [12.06, 13.12, 9.31], [7.63, 2.0, 5.58], [1.02, 7.95, 6.42], [7.16, 7.48, 10.12], [10.94, 7.46, 9.67], [14.09, 0.62, 13.88], [11.13, 5.68, 13.1], [3.2, 6.27, 14.27], [3.01, 1.76, 10.54], [5.36, 11.52, 3.2], [4.98, 4.68, 9.2], [1.07, 3.75, 4.71], [3.07, 9.06, 1.65], [1.69, 4.55, 7.85], [12.1, 6.54, 1.89], [5.6, 5.79, 1.72], [9.15, 10.44, 12.19], [8.97, 8.03, 0.17], [10.45, 11.4, 0.86], [11.32, 13.97, 12.68]], "Te": [[5.71, 3.95, 5.21], [3.78, 12.93, 11.79], [13.29, 0.87, 5.76], [1.99, 0.46, 14.19], [13.55, 11.29, 12.46], [1.15, 14.2, 8.29], [4.53, 0.15, 1.44], [11.4, 4.76, 3.65], [13.33, 14.13, 1.28], [7.14, 9.92, 6.14], [14.35, 9.75, 3.35], [0.8, 11.97, 0.39], [11.62, 9.93, 9.37], [6.96, 5.43, 12.81], [4.95, 8.03, 4.76], [10.39, 14.38, 3.43], [12.87, 4.97, 10.04], [6.61, 2.93, 13.97], [2.86, 8.85, 9.12], [9.25, 9.4, 4.36], [3.25, 5.57, 4.37], [0.78, 12.15, 6.58], [4.48, 11.7, 7.73], [14.28, 7.46, 13.27], [0.0, 3.0, 10.63], [0.12, 7.19, 4.13], [8.74, 11.45, 7.98], [7.82, 12.9, 3.59], [12.33, 2.41, 2.42], [10.27, 2.41, 0.55], [6.72, 0.95, 10.52], [3.63, 3.14, 1.96], [3.43, 7.58, 11.71], [6.81, 10.2, 13.16], [11.11, 7.99, 5.85], [0.16, 3.91, 0.19], [5.67, 11.65, 10.26], [7.93, 14.02, 7.4], [4.81, 1.16, 7.65], [11.52, 11.9, 5.62], [7.27, 0.42, 1.92], [12.53, 4.63, 7.32]]}}, "density": {"method": "The volume that VASP's r²SCAN+rVV10 gave after the learned potential's quench.", "known_error": "It was about 4% under the measured density in 32 chalcogenide glasses and films.", "g_per_cm3": 5.11}, "thermal_conductivity": {"method": "Calculated by the harmonic theory of Allen and Feldman, in r²SCAN+rVV10 without spin, by our plane-wave PAW DFT code. That relaxed the cell's atoms again at its volume, to 0.003 eV/Å, and found its force constants by perturbation theory, at 300 eV and Γ. They were interpolated to 4×4×4 wavevectors. The long-ranged forces of the Born charges are left out in this cell, where the filled and empty levels at that k-point, which may be a defect's, lie within 0.5 eV, and the levels there are smeared by 0.05 eV. A mode's diffusivity sums its couplings to the others by the heat flux, and we gave that sum's delta function a Gaussian's standard deviation of 0.31 meV, which is four spacings of the lower half of the modes. The modes have Bose–Einstein statistics, and the structure is frozen at every temperature. Anharmonicity, the long free paths of sound waves, any electrons' heat and a film's interfaces are left out.", "known_error": "It usually reads low, and it failed its check on changes. For about 35 chalcogenide glasses and films at room temperature, it gave a median of about 0.75 of the measured value, and 0.6 to 1.15 for eight in ten. Most bulk selenides read about 0.7, as did Ge₂Sb₂Te₅, the best-measured film, while one laboratory's films and two Te-rich glasses mostly read high. It followed the changes among bulk Ge–Ga–Se glasses, but among like tellurides it did worse than assuming none. Other temperatures are unchecked, and many such glasses soften or crystallise below 600 K.", "at_300_k_w_per_m_k": 0.135, "along_x_y_and_z_at_300_k_w_per_m_k": [0.129, 0.161, 0.115], "by_temperature_w_per_m_k": {"100 K": 0.127, "150 K": 0.132, "200 K": 0.133, "250 K": 0.134, "300 K": 0.135, "400 K": 0.135, "500 K": 0.135, "600 K": 0.136}}, "notes_on_the_results": {"remarks": ["One melt gave no relaxation. The relaxation stalled."]}, "run_times": ["r²SCAN+rVV10 relaxation, perturbation theory and Allen–Feldman sums in our DFT code (100 atoms): 776 s on 16 vCPUs (AMD EPYC)."]}